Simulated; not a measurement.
{"formula": "MgCd2Te3", "space_group": "Cc", "property": "surface energy and band edges", "of": {"face": "(0 1 0)", "termination": "MgCdTe2, with Cd2Te2 at 2.30 Å beneath it as cut"}, "method": {"name": "r²SCAN+rVV10 on a slab, with HSE06 for the band edges that are marked so", "program": "dft", "known_error": "In our tests on ten faces, ionisation energies were on average 0.4 eV off in HSE06 and 0.8 in r²SCAN, and up to 1.1 and 1.7 too low (MgO), and seven faces' affinities 0.3 and 0.4 eV off on average, and up to 0.9 and 1.2; the surface energy is untested."}, "notes": ["The cut breaks 3.4 Cd–Te (2.83 Å) and 3.4 Mg–Te (2.78 Å) bonds per nm², for the two new faces together.", "The slab is bare and stoichiometric. A learned potential (PET-OMat) chose its cut and starting positions, from which r²SCAN+rVV10 relaxed it, with its middle held. A reconstruction may have been missed.", "The remaining notes are on the crystal's structure and ground state.", "The gap in r²SCAN+rVV10 is typically 20 to 30% too narrow, by our tests.", "With spin–orbit coupling a gap in r²SCAN+rVV10 is usually too narrow, so it needn't be nearer the real one than the gap without."], "caution": "Some of these results are doubtful; see the notes after them.", "structure": {"cell": {"a": 7.946, "b": 13.766, "c": 7.953, "beta": 109.47}, "sites": [["Mg", "4a", 0, 0.0829, 0], ["Cd", "4a", 0.0007, 0.2493, 0.5018], ["Cd", "4a", 0.0013, 0.4166, 0.0012], ["Te", "4a", 0.3715, 0.0836, 0.1244], ["Te", "4a", 0.3776, 0.2522, 0.6251], ["Te", "4a", 0.3784, 0.4189, 0.1291]], "relaxed_in": "r²SCAN+rVV10", "starting_structure": "a calculated one from the Alexandria database", "slab": {"atoms": 36, "thickness_A": 20.6, "surface_cell": {"a": 7.95, "b": 7.95, "gamma": 109.5}}}, "values": {"surface_energy_J_per_m2": 0.42, "ionisation_energy_eV": 5.7, "electron_affinity_eV": 3.91, "ionisation_energy_hse06_eV": 5.93, "electron_affinity_hse06_eV": 3.78, "gap_at_face_eV": 1.79, "tensile_surface_stress_averaged_over_directions_N_per_m": 0.3, "outer_atoms_move_out_from_slab_middle_A": {"Te": 0.22, "Cd": -0.57, "Mg": -0.54}}, "ground_state": {"method": "r²SCAN+rVV10", "program": "dft", "energy_above_hull_meV_per_atom": 2, "magnetic_order": "none"}, "notes_on_the_results": {"notes": ["Those differ slightly, which adds to the error of any difference between the runs, and can by itself fail a check.", "The values leave out spin–orbit coupling, which takes the crystal's gap from 1.79 to 1.53 eV, and can move both band edges.", "Another cut of this face gives 0.4 J/m², as the mean of its two sides."]}, "run_times": {"this_property": ["The learned potential PET-OMat, first guess at the structure, which DFT may not use (12 atoms): 12 s on 4 vCPUs (Intel Xeon).", "The learned potential PET-OMat, screening and relaxations of candidate slabs, 3 runs (at most 128 atoms): from 73 s (1 face) to 6.9 min (15 faces) on 16 vCPUs (AMD EPYC), summing to 9.4 min.", "r²SCAN+rVV10 single point, 9 runs: from 16 s (12 atoms, 33 k-points) to 3.8 min (60 atoms, 3 k-points, cell with vacuum) on 4 vCPUs, summing to 13 min.", "r²SCAN+rVV10 single point, 3 runs (cell with vacuum): from 27 s (36 atoms, 9 k-points) to 85 s (96 atoms, 3 k-points) on 16 vCPUs (AMD EPYC), summing to 3.0 min.", "r²SCAN+rVV10 single point, 2 runs (96 atoms, cell with vacuum): 5 s (3 k-points) and 6 s (4 k-points) on one H100 GPU.", "r²SCAN+rVV10 relaxation in a fixed cell, 3 runs (cell with vacuum, 4 steps): from 23 s (24 atoms, 9 k-points) to 2.4 min (60 atoms, 3 k-points) on 16 vCPUs, summing to 3.4 min.", "r²SCAN+rVV10 relaxation in a fixed cell, 4 runs (cell with vacuum): from 5 s (36 atoms, 9 k-points, 5 steps) to 8 s (96 atoms, 4 k-points, 5 steps) on one H100 GPU, summing to 27 s.", "r²SCAN+rVV10 single point with band energies, 4 runs (cell with vacuum): from 54 s (36 atoms, 9 k-points, bands at 20 k-points) to 7.6 min (96 atoms, 3 k-points, bands at 11 k-points) on 16 vCPUs, summing to 14 min.", "HSE06 single point (12 atoms, 3×3×3 k-mesh): 19 s on 16 vCPUs (AMD EPYC).", "r²SCAN+rVV10 single point with band energies (12 atoms, 3×3×3 k-mesh, bands at 1 k-point): 12 s on 4 vCPUs (Intel Xeon 6975P-C).", "HSE06 single point (24 atoms, 4 k-points, cell with vacuum): 10 min on 16 vCPUs (AMD EPYC).", "r²SCAN+rVV10 relaxation in a fixed cell (36 atoms, 9 k-points, cell with vacuum, 5 steps): 26 s on 16 vCPUs (AMD EPYC).", "r²SCAN+rVV10 single point, 3 runs (cell with vacuum): from 12 s (60 atoms, 1 k-point) to 29 s (60 atoms, 2 k-points) on 16 vCPUs (AMD EPYC), summing to 57 s.", "r²SCAN+rVV10 single point (24 atoms, 4 k-points, cell with vacuum): 22 s on 4 vCPUs (AMD EPYC).", "HSE06 single point, 3 runs (cell with vacuum): from 40 s (24 atoms, 4 k-points) to 5.8 min (60 atoms, 2 k-points) on 16 vCPUs, summing to 7.5 min.", "Together these used 14 vCPU-hours and 38 s of an H100.", "These runs were for 4 cuts of its faces together."]}}